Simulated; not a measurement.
{"formula": "ScTi2Pd8", "space_group": "C2/m", "property": "plasma frequency and Fermi velocity", "method": {"name": "r²SCAN", "program": "The DFT code and BoltzTraP2 26.3.1", "known_error": "In our tests on 28 metals, its plasma frequencies missed the measured ones by 13% in the median and were mostly too high, most of all in the magnets Fe and FeSn, at 1.7 and 2.6 times the measured."}, "notes": ["BoltzTraP2 interpolated the bands from 2620 irreducible k-points. The sums over the Fermi surface are at 300 K, without spin–orbit coupling. The plasma frequency is Drude's, unscreened. All electrons are taken to have one mean free path λ, which isn't calculated. Correlations that make electrons heavier are left out."], "structure": {"cell": {"a": 14.034, "b": 3.958, "c": 6.407, "beta": 108.07}, "sites": [["Sc", "2a", 0, 0, 0], ["Ti", "4i", 0.2793, 0, 0.3353], ["Pd", "4i", 0.1039, 0, 0.4609], ["Pd", "4i", 0.1806, 0, 0.9159], ["Pd", "4i", 0.3532, 0, 0.7974], ["Pd", "4i", 0.4573, 0, 0.2771]], "relaxed_in": "r²SCAN", "starting_structure": "a calculated one from the Alexandria database"}, "values": {"plasma_frequency_eV": 2.71, "rms_fermi_velocity_1e5_m_per_s": 2.81, "resistivity_times_mean_free_path_1e-16_ohm_m2": 20.4, "lowest_plasma_frequency_eV": 2.28, "highest_plasma_frequency_eV": 2.94, "resistivity_times_mean_free_path_along_best_axis_1e-16_ohm_m2": 17.5, "resistivity_times_mean_free_path_along_worst_axis_1e-16_ohm_m2": 30.0}, "ground_state": {"method": "r²SCAN", "program": "dft", "energy_above_hull_meV_per_atom": 72, "magnetic_order": "none"}, "notes_on_the_results": {"notes": ["The plasma frequency is 2.94 eV at 10° from [10−1], 2.86 along b and 2.28 at 31° from the normal to the ab plane, with a root mean square of 2.71. On their own k-mesh, these sums have 0.55 states per eV and atom at the Fermi level.", "The resistivity times λ is 17.5 × 10⁻¹⁶ Ω m² along b, 17.6 at 11° from [10−1] and 30.0 at 32° from the normal to the ab plane, with a harmonic mean of 20.4."]}, "run_times": {"this_property": ["r²SCAN single point with band energies, 9 runs (11 atoms, 288 k-points): from 12 s (bands at 348 k-points) to 50 s (bands at 320 k-points) on 16 vCPUs, summing to 4.5 min.", "BoltzTraP2, band interpolation and Boltzmann transport, 4 runs (11 atoms, 5 bands): from 3 s (121 irreducible k-points) to 29 s (2,620 irreducible k-points) on 4 vCPUs (AMD EPYC), summing to 40 s.", "Together these used 75 vCPU-minutes."]}}